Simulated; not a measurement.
{"formula": "Mg2IrPd", "space_group": "P4/mmm", "property": "Mössbauer parameters", "of": {"nucleus": "193Ir"}, "method": {"name": "r²SCAN", "program": "dft", "known_error": "These runs use's own PAW data, which differ from the ground state's."}, "notes": ["Spin–orbit coupling is left out, which can move the gradients at and beside Ir. In our tests it moved some heavy elements' by next to nothing, and Bi's in Bi₂Se₃ by over half."], "values": {"sites": {"Ir": {"isomer_shift_mm_per_s": -0.45, "quadrupole_splitting_mm_per_s": -1.46, "Vzz_1e21_V_per_m2": -9.5, "asymmetry": 0, "Vzz_axis": "along c"}}}, "structure": {"cell": {"a": 4.369, "c": 3.161}, "sites": [["Mg", "2e", 0, 0.5, 0.5], ["Ir", "1a", 0, 0, 0], ["Pd", "1c", 0.5, 0.5, 0]], "relaxed_in": "r²SCAN", "starting_structure": "a calculated one from the Alexandria database"}, "ground_state": {"method": "r²SCAN", "program": "dft", "energy_above_hull_meV_per_atom": 18, "magnetic_order": "none"}, "notes_on_the_results": {"notes": ["The parameters are for atoms at rest. Velocities are for the γ ray of 73 keV. The splitting has the sign of eQVzz, for the ground level's tabulated quadrupole moment Q of +751 mb (Stone, IAEA, INDC(NDS)-0833, 2021).", "By Löwdin's projections in the DFT code, Ir's d orbitals hold 8.68 electrons, and dxy + dx²−y² − (dxz + dyz)/2 − dz² is +0.06, with z along the axis of Vzz. These counts move charge from anions to cations, so they compare only between sites with like neighbours, and to about 0.03 electron. A positive imbalance makes Vzz more positive, but uneven p orbitals, which aren't counted, often outweigh it.", "The isomer shift is against Ir metal, from the density at the nucleus by a straight line that is fitted to the measured shifts of 7 sites. So few sites make the known error itself unsure, and five of them are complex ions, which we calculated in salts of our own choice."]}, "run_times": {"this_property": ["r²SCAN single point with electric field gradients (4 atoms, 16,200 k-points): 72 s on 4 vCPUs (Intel Xeon).", "r²SCAN single point with electric field gradients on a coarser k-mesh as a check (4 atoms, 6,084 k-points): 52 s on 4 vCPUs (Intel Xeon).", "r²SCAN single point (4 atoms, 3,388 k-points): 16 s on 4 vCPUs (AMD EPYC).", "Together these used 9.3 vCPU-minutes."]}}